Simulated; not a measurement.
{"formula": "NiMn2N2", "space_group": "I4/mmm", "property": "magnetocrystalline anisotropy and orbital moments", "method": {"name": "r²SCAN with spin–orbit coupling, in the projected form, by second variation, summed by tetrahedra", "program": "dft", "known_error": "On 20 ferromagnetic metals in our tests, given their measured structures and orders, it had the measured easy direction for 16 and the anisotropy constant within a factor of two for 10, but another order can reverse its sign. r²SCAN has no unique form for spins that can tilt. On 60 random magnets with small cells, in the DFT code but with smearing, older PAW data and coarser k-meshes, the spin–orbit part in its multicollinear form, which we trust less, differed from the projected form's by a median of 21%, and had the other sign for 6. In the projected form, second variation came within 10% of self-consistent runs for 56 of the 58 of those that had both."}, "notes": ["These values belong to the calculated collinear order, which may well not be the real one, and another order would have others.", "The anisotropy is for 0 K, and includes the dipolar energy. We haven't tested the orbital moments against measurements.", "The remaining notes are on the crystal's structure and ground state.", "r²SCAN can give a metal moments that are too large, or that the real one lacks, and can choose the wrong order.", "r²SCAN's large moments on Mn made several metals' volumes over 5% too large in our tests."], "caution": "Some of these results are doubtful; see the notes after them.", "structure": {"cell": {"a": 2.874, "c": 11.785}, "sites": [["Ni", "2a", 0, 0, 0], ["Mn", "4e", 0, 0, 0.3475], ["N", "4e", 0, 0, 0.1587]], "relaxed_in": "r²SCAN", "starting_structure": "a calculated one from the Materials Project"}, "values": {"anisotropy_constant_MJ_per_m3": 0.17, "anisotropy_energy_meV_per_magnetic_atom": 0.026, "easy_axis": "c", "hard_axis": "[1 −1 0]", "direction_is_clear_of_the_k_point_error": true, "orbital_moments_μB": {"spins along c": {"Ni": 0.01, "Mn": -0.008}, "spins along [110]": {"Ni": 0.008, "Mn": -0.002}}}, "ground_state": {"method": "r²SCAN", "program": "dft", "energy_above_hull_meV_per_atom": 0, "magnetic_order": "ferrimagnetic"}, "notes_on_the_results": {"notes": ["In the calculated order, spins are opposed in all of the Mn–Mn pairs at 2.87 Å and in half at 3.07 Å. The real crystal's pattern can be another.", "Spin–orbit coupling is added to the collinear state by second variation. In r²SCAN the spin moments within atomic spheres are Ni 0.10, Mn ±3.20 μB.", "The easiest direction is c. Spins along [110] cost 0.0257 meV per magnetic atom more, and along [1 −1 0], the hardest, 0.1530. The barrier between the first two is K = 0.169 MJ/m³, to within about 0.012 from the k-points and how they are summed. The order has less symmetry than the crystal, and these directions are for one of its domains.", "In meV per magnetic atom, the energy along [110] less that along c is made of +0.0020 from spin–orbit coupling in second variation with smearing, +0.0034 from removing the smearing and +0.0203 from the dipolar fields between the atoms (without a sample's shape). Half the change in each element's spin–orbit energy is Ni −0.1172, Mn +0.1230, N +0.0027. That splits what two elements cause together equally between them, and would add up to the first part if second order were exact. The shares leave out what removing the smearing adds, so they are at best a rough guide to which element causes the anisotropy.", "Orbital moments are means over a site's atoms, projected on orthogonalised (Löwdin) atomic orbitals, in second variation, and positive where parallel to the atom's spin.", "The elements' parts nearly cancel, so second variation may be far off a self-consistent result.", "The dipolar part is summed over the spin density of the run without spin–orbit coupling. It leaves out each atom's field on itself, taking an atom to be all the points that lie nearest to it. With touching spheres as the atoms, it would be +0.0344 meV per magnetic atom, in place of +0.0203.", "In its projected form, r²SCAN sees the spin density only along the direction that is being tested, so a tilt of the spins away from that direction has no exchange field.", "The finest k-mesh has 1,600 points. The directions' energies are summed on it by tetrahedra, which have no smearing but converge more slowly with the k-mesh. The density, the spin and orbital moments and the elements' shares have a Gaussian smearing of 0.1 eV. The PAW data and the cutoff, of 561 eV, are the defaults of the DFT code.", "The remaining notes are on the crystal's structure and ground state.", "The crystal's relaxation began in space group Pmmn with 10 atoms in the primitive cell, and ended within 0.03 Å of the higher symmetry of space group I4/mmm.", "In its magnetic order, a distortion strains the crystal by up to 0.4%, which is averaged out in the structure that is given."]}, "run_times": {"this_property": ["r²SCAN single point (20 atoms, 200 k-points, spin-polarised): 62 s on 8 vCPUs (Intel Xeon).", "NumPy and SciPy, dipolar sum over the spin density: 15 s on 8 vCPUs (Intel Xeon).", "r²SCAN single point with force-theorem magnetic anisotropy, continued from the converged state (20 atoms, 200 k-points, 1,600-point k-mesh for the non-self-consistent bands, spin-polarised): 16 min on 8 vCPUs (Intel Xeon).", "Together these used 2.3 vCPU-hours."]}}